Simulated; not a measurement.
{"formula": "Y7Zn2Te2", "space_group": "Imm2", "property": "relaxed structure and formation energy", "method": {"name": "r²SCAN", "program": "dft", "known_error": "On alloys and other crystals with few anions or none in our tests, it missed measured formation enthalpies by 0.05 eV per atom and volumes by 1.5% on average. Its competing phases and elements may have used any of our builds. Put on one zero, their energies agreed within 0.13 meV per atom in nine of ten, but about one magnetic run in fifty ended in another state."}, "notes": ["A learned potential took the relaxation's first steps, and DFT finished it. No distortion of lower symmetry was looked for, except any that an order of spins or orbitals brings, so the crystal may be unstable against one.", "The values with spin–orbit coupling rest on a further run, with no atom moved and the spins started along c. All the others leave it out.", "The hull is built from a list of measured and predicted phases of these elements, in the same method. Most of those were relaxed by a learned potential and then loosely by DFT, which in a few left the potential's cell as it was.", "In our tests the cohesive energies of 22 transition metals missed by 0.4 eV per atom on average, and a compound carries its elements' errors in proportion.", "The states at the Fermi level are averaged over about 0.1 eV.", "A label such as Y1 counts that element's sites, in the structure's order.", "The formation energy is relative to hcp Y (ferromagnetic in r²SCAN, unlike the real metal; the moments lower that metal by about 40 meV per Y atom), hcp Zn and trigonal Te.", "Our list of phases has no other structure of this formula, so none was compared."], "caution": "Some of these results are doubtful; see the notes after them.", "structure": {"cell": {"a": 4.112, "b": 15.442, "c": 9.709}, "sites": [["Y", "2a", 0, 0, 0], ["Y", "4d", 0, 0.1258, 0.411], ["Y", "4d", 0, 0.3158, 0.617], ["Y", "4d", 0, 0.3575, 0.2536], ["Zn", "4d", 0, 0.2371, 0.9199], ["Te", "2a", 0, 0, 0.663], ["Te", "2b", 0, 0.5, 0.7597]], "relaxed_in": "r²SCAN", "before_relaxation": {"source": "a calculated one from the Alexandria database", "space_group": "Imm2", "cell": {"a": 4.128, "b": 15.445, "c": 9.683}, "sites": [["Y", "2a", 0, 0, 0], ["Y", "4d", 0, 0.1269, 0.4079], ["Y", "4d", 0, 0.3155, 0.6153], ["Y", "4d", 0, 0.3601, 0.2513], ["Zn", "4d", 0, 0.235, 0.9162], ["Te", "2a", 0, 0, 0.658], ["Te", "2b", 0, 0.5, 0.7597]]}}, "values": {"formation_energy_eV_per_atom": -0.731, "energy_above_hull_meV_per_atom": 0, "cohesive_energy_eV_per_atom": 4.03, "band_gap_eV": 0.0, "states_at_fermi_level_per_eV_per_atom": 0.68, "unenhanced_sommerfeld_coefficient_mJ_per_K2_per_mol_of_atoms": 1.61, "density_g_per_cm3": 5.43, "volume_Å3_per_atom": 28.02, "magnetic_order": "ferromagnetic", "kind_of_order_is_decided_in_this_method": false, "net_moment_μB_per_formula_unit": 1.1, "formation_energy_with_spin_orbit_eV_per_atom": -0.727, "band_gap_with_spin_orbit_eV": 0.0, "states_at_fermi_level_with_spin_orbit_per_eV_per_atom": 0.68, "dimensions_of_bonding": 3, "is_polar": true, "nearest_neighbours_Å": {"Y–Zn": 2.93, "Y–Te": 3.12}, "neighbours": {"Y1": "3 Te (2 at 3.25 and 1 at 3.27 Å), 10 Y (4 at 3.69, 4 at 3.85 and 2 at 4.11 Å) and 2 Zn at 3.74 Å", "Y2": "2 Zn at 2.95 Å, 3 Te (1 at 3.12 and 2 at 3.19 Å) and 3 Y (1 at 3.55 and 2 at 3.63 Å)", "Y3": "3 Zn (2 at 2.93 and 1 at 3.18 Å), 1 Te at 3.16 Å and 8 Y at 3.55 to 3.69 Å", "Y4": "3 Zn (2 at 2.99 and 1 at 3.74 Å), 2 Te at 3.14 Å and 8 Y at 3.59 to 3.92 Å", "Zn": "9 Y (7 at 2.93 to 3.18 and 2 at 3.74 Å)", "Te1": "7 Y (2 at 3.12, 4 at 3.14 and 1 at 3.27 Å)", "Te2": "8 Y (2 at 3.16, 4 at 3.19 and 2 at 3.25 Å)"}, "lowest_mixture_of_other_formulas": [{"formula": "Y6ZnTe2", "space_group": "Pnma", "share_of_atoms": 0.477, "formation_energy_eV_per_atom": -0.801, "structure_is_by_analogy": true}, {"formula": "Y2Zn", "space_group": "Pnma", "share_of_atoms": 0.341, "formation_energy_eV_per_atom": -0.273, "structure_is_from": "OQMD"}, {"formula": "Y6ZnTe5", "space_group": "C2/m", "share_of_atoms": 0.182, "formation_energy_eV_per_atom": -1.398, "structure_is_from": "Alexandria"}], "energy_above_that_mixture_meV_per_atom": -1}, "notes_on_the_results": {"notes": ["Through its 1 to 3 Te, each Y shares a face with 0 to 1 Y, edges with 0 to 2 Y, and corners with 7 to 16 Y (Y–Te–Y 70 to 147°). That count leaves out Zn.", "The relaxed crystal is itself among the listed phases, one from Alexandria.", "The magnetic order is undecided, since the lowest states are too close to rank with confidence. DFT often gives a metal weak moments that the real one lacks, so this one's may not be real.", "In its magnetic order, a distortion shifts atoms by up to 0.02 Å, which is averaged out in the structure that is given."]}, "run_times": {"relaxation_and_ground_state": ["The learned potential PET-MAD, first guess at the structure, which DFT may not use (11 atoms): 13 s on 4 vCPUs (AMD EPYC).", "r²SCAN single point, 2 runs (11 atoms): 20 s (144 k-points, light settings) and 77 s (40 k-points, spin-polarised) on 4 vCPUs (AMD EPYC).", "r²SCAN single point, 20 runs (spin-polarised): from 23 s (11 atoms, 192 k-points, light settings) to 2.6 min (22 atoms, 96 k-points, light settings) on 16 vCPUs (AMD EPYC), summing to 27 min.", "r²SCAN relaxation, 4 runs (spin-polarised): from 51 s (11 atoms, 135 k-points, 5 steps) to 4.0 min (22 atoms, 144 k-points, 4 steps) on 16 vCPUs (AMD EPYC), summing to 10 min.", "r²SCAN single point with band energies (22 atoms, 144 k-points, bands at 102 k-points, spin-polarised): 3.9 min on 16 vCPUs (AMD EPYC).", "r²SCAN single point with density of states (22 atoms, 32 k-points, 256-point k-mesh for the density of states, spin-polarised): 96 s on 16 vCPUs (AMD EPYC).", "r²SCAN+SOC single point with density of states (22 atoms, 32 k-points, 256-point k-mesh for the density of states): 4.4 min on 16 vCPUs (AMD EPYC).", "Together these used 13 vCPU-hours."]}}